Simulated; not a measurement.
{"formula": "K2CdCl4", "space_group": "Pbam", "property": "band gap", "method": {"name": "HSE06, without phonons or spin–orbit coupling, but for the values that name the coupling", "program": "dft"}, "notes": ["Coordinates of k are in the reciprocal axes of the conventional cell."], "caution": "The crystal's structure or ground state is in some doubt; see the notes after the results.", "values": {"band_gap_eV": 5.06, "gap_type": "indirect", "valence_top_at": "zone-boundary point k = (0, 0, 0.5)", "conduction_bottom_at": "Γ", "least_direct_gap_eV": 5.2, "least_direct_gap_at": "Γ", "band_gap_with_spin_orbit_eV": 5.06}, "structure": {"cell": {"a": 7.66, "b": 12.154, "c": 4.148}, "sites": [["K", "4g", 0.0826, 0.3217, 0], ["Cd", "2b", 0, 0, 0.5], ["Cl", "4g", 0.2182, 0.054, 0], ["Cl", "4h", 0.1265, 0.807, 0.5]], "relaxed_in": "r²SCAN+rVV10", "starting_structure": "a guess, made by putting other elements into another crystal's structure, and relaxing or resizing it with learned potentials"}, "ground_state": {"method": "r²SCAN+rVV10", "program": "dft", "energy_above_hull_meV_per_atom": 13, "band_gap_eV": 4.26, "magnetic_order": "none"}, "notes_on_the_results": {"notes": ["Spin–orbit coupling doesn't change the gap in r²SCAN on this structure, and so is taken not to change HSE06's.", "The remaining notes are on the crystal's structure and ground state.", "Learned potentials relaxed some other structures of this formula and put them higher, and DFT didn't calculate them, so one may still be lower."], "on_the_method": {"known_error": "In our tests on ten ionic halides to which it gave 4 to 6 eV, HSE06 was 1.1 to 2.6 eV narrower than the measured band gap."}}, "run_times": {"this_property": ["HSE06 single point with band energies (14 atoms, 20 k-points, bands at 6 k-points): 13 s on 16 vCPUs (AMD EPYC).", "r²SCAN single point, 2 runs (14 atoms): 13 s (135 k-points) and 23 s (30 k-points) on 4 vCPUs.", "r²SCAN single point with band energies (14 atoms, 30 k-points, bands at 67 k-points): 8 s on 16 vCPUs (AMD EPYC).", "r²SCAN single point with band energies (14 atoms, 30 k-points, bands at 9 k-points): 8 s on 4 vCPUs (AMD EPYC).", "r²SCAN+SOC single point with band energies (14 atoms, 30 k-points, with a search for the band edges over many further k-points): 19 s on 16 vCPUs (Intel Xeon).", "Together these used 14 vCPU-minutes.", "Of these, the runs added for a study of the band edges with spin–orbit coupling (methods run: r²SCAN, r²SCAN+SOC) used 10 vCPU-minutes.", "A calculation may also rest on runs that weren't added for it."]}}